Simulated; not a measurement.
{"formula": "SrCaPI", "space_group": "R3m", "property": "effective masses", "method": {"name": "r²SCAN+rVV10 without spin–orbit coupling or phonons, as the bare bands' conductivity masses, averaged over each edge's carriers at 300 K", "program": "The DFT code and BoltzTraP2 26.3.1", "known_error": "In our tests against HSE06 with spin–orbit coupling, r²SCAN's mean masses were 8% off for the electrons of 12 semiconductors and 13% off for the holes of nine, which were mostly too light."}, "notes": ["A carrier's mass is the harmonic mean over directions.", "The distance to the next band is the least at one k-point, among the states within 0.1 eV of the edge.", "Spin–orbit coupling on its heavy atoms can change the masses markedly.", "Spin–orbit coupling splits a degenerate valence top, and can make the holes' density-of-states mass lighter.", "Coordinates of k are in the reciprocal axes of the conventional cell.", "The remaining notes are on the crystal's structure and ground state.", "The gap in r²SCAN+rVV10 is typically 20 to 30% too narrow, by our tests."], "structure": {"cell": {"a": 4.393, "c": 22.712}, "sites": [["Sr", "3a", 0, 0, 0], ["Ca", "3a", 0, 0, 0.4621], ["P", "3a", 0, 0, 0.7363], ["I", "3a", 0, 0, 0.2285]], "relaxed_in": "r²SCAN+rVV10", "starting_structure": "a calculated one from the Open Quantum Materials Database"}, "values": {"electron_mass_mₑ": 0.45, "electron_masses_by_direction_mₑ": {"in the ab plane": 0.44, "along c": 0.48}, "electron_density_of_states_mass_mₑ": 1.1, "effective_density_of_conduction_states_at_300_K_per_cm3": 3e+19, "conduction_bottom_at": "zone-boundary point k = (0, 0.5, 1)", "distance_to_the_next_conduction_band_eV": 1.42, "hole_mass_mₑ": 2.5, "hole_masses_by_direction_mₑ": {"in the ab plane": 2.2, "along c": 3.2}, "hole_density_of_states_mass_mₑ": 3.6, "effective_density_of_valence_states_at_300_K_per_cm3": 1.7e+20, "valence_top_at": "Γ", "distance_to_the_next_valence_band_eV": 0.0}, "ground_state": {"method": "r²SCAN+rVV10", "program": "dft", "energy_above_hull_meV_per_atom": 7, "magnetic_order": "none"}, "notes_on_the_results": {"notes": ["Two bands meet at the valence top, to within 5 meV."]}, "run_times": {"this_property": ["r²SCAN+rVV10 single point with band energies, 4 runs (4 atoms, 81 k-points): from 6 s (bands at 58 k-points) to 21 s (bands at 254 k-points) on 4 vCPUs, summing to 50 s.", "r²SCAN+rVV10 single point with band energies, 2 runs (4 atoms, 81 k-points, bands at 320 k-points): 12 to 16 s each on 16 vCPUs (Intel Xeon).", "BoltzTraP2, band interpolation and Boltzmann transport (4 atoms, 3 bands, 681 irreducible k-points): 31 s on 4 vCPUs (Intel Xeon).", "Together these used 13 vCPU-minutes."]}}